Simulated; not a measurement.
{"formula": "LiTiBr4", "space_group": "P2/m", "property": "effective masses", "method": {"name": "r²SCAN+U+rVV10 without spin–orbit coupling or phonons, as the bare bands' conductivity masses, averaged over each edge's carriers at 300 K", "program": "The DFT code and BoltzTraP2 26.3.1"}, "notes": ["The layers lie in the ab plane.", "A carrier's mass is the harmonic mean over directions.", "The distance to the next band is the least at one k-point, among the states within 0.1 eV of the edge.", "The moments are held in their order, which a real crystal may have lost at 300 K. Another order, even of nearly the same energy, can halve or double a heavy mass.", "Values are capped at 50 mₑ. A heavier mass is only rough, and the interpolation's noise can make it far too light.", "These masses can depend strongly on the U, and with the same U two codes differed by a quarter in one of our tests. Real carriers in such a crystal may hop as small polarons, which are left out.", "The remaining notes are on the crystal's structure and ground state.", "In our tests on five chlorides and bromides, the gap in r²SCAN with a U was up to 1.5 eV too narrow.", "r²SCAN+U+rVV10 can choose the wrong magnetic order, or give one to a crystal that really has none.", "A U can give moments to a compound with one d electron that really has none, as it does the metal SrVO₃, and VO₂, whose ions really pair."], "caution": "Some of these results are doubtful; see the notes after them.", "values": {"electron_mass_mₑ": 11, "electron_masses_by_direction_mₑ": {"at 3° from a": 5.3, "at 3° from the normal to the ab plane": 23, "along b": 32}, "electron_mass_within_layers_mₑ": 9.1, "electron_density_of_states_mass_mₑ": 11, "effective_density_of_conduction_states_at_300_K_per_cm3": 9.2e+20, "distance_to_the_next_conduction_band_of_its_spin_eV": 0.02, "hole_mass_mₑ": 4.2, "hole_masses_by_direction_mₑ": {"along b": 1.5, "at 14° from [10−1]": 44, "at 17° from [101]": "over 50"}, "hole_mass_within_layers_mₑ": 2.9, "hole_density_of_states_mass_mₑ": 10, "effective_density_of_valence_states_at_300_K_per_cm3": 7.9e+20, "distance_to_the_next_valence_band_of_its_spin_eV": 0.73}, "structure": {"cell": {"a": 6.539, "b": 3.807, "c": 6.187, "beta": 90.44}, "sites": [["Li", "1a", 0, 0, 0], ["Ti", "1e", 0.5, 0.5, 0], ["Br", "2m", 0.3403, 0, 0.2425], ["Br", "2n", 0.1829, 0.5, 0.7629]], "relaxed_in": "r²SCAN+U+rVV10 (U = 1.4 eV on Ti)", "starting_structure": "a calculated one from the Alexandria database"}, "ground_state": {"method": "r²SCAN+U+rVV10", "program": "dft", "energy_above_hull_meV_per_atom": 0, "magnetic_order": "antiferromagnetic", "kind_of_order_is_decided_in_this_method": false}, "notes_on_the_results": {"notes": ["Holes: 1.47 mₑ along b, 44.5 at 14° from [10−1] and 74 at 17° from [101], with a harmonic mean of 4.18. Within the layers the mass runs from 1.47 mₑ along b to 49.2 along a, with a harmonic mean of 2.85. Their density-of-states mass, with all bands and valleys, is 10.0 mₑ. At the edge's own wavevector, the next band of its spin lies 1.18 eV lower. Among the states within 0.1 eV of the edge, that vertical distance falls to about 0.73 eV.", "The magnetic cell is twice as large as the crystal's primitive cell. That folds the bands, so the next band can be the same one, brought from another wavevector."], "on_the_method": {"known_error": "We have no test on magnets or on bands as narrow as its electrons' and holes', whose masses depend strongly on the functional and the U, and whose real carriers often hop as small polarons."}}, "run_times": {"this_property": ["r²SCAN+U+rVV10 single point with band energies, 6 runs (12 atoms, 120 k-points, spin-polarised): from 9 s (bands at 1 k-point) to 45 s (bands at 287 k-points) on 16 vCPUs (Intel Xeon), summing to 2.9 min.", "BoltzTraP2, band interpolation and Boltzmann transport (12 atoms, 6 bands, 568 irreducible k-points): 5 s on 4 vCPUs (AMD EPYC).", "Together these used 46 vCPU-minutes."]}}